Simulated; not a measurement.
{"formula": "SrCaAu2", "space_group": "Amm2", "property": "relaxed structure and formation energy", "method": {"name": "r²SCAN", "program": "dft", "known_error": "On alloys and other crystals with few anions or none in our tests, it missed measured formation enthalpies by 0.05 eV per atom and volumes by 1.5% on average. Its competing phases and elements may have used any of our builds. Put on one zero, their energies agreed within 0.13 meV per atom in nine of ten, but about one magnetic run in fifty ended in another state."}, "notes": ["A learned potential took the relaxation's first steps, and DFT finished it. No distortion of lower symmetry was looked for, except any that an order of spins or orbitals brings, so the crystal may be unstable against one.", "The values with spin–orbit coupling rest on a further run, with no atom moved. All the others leave it out.", "The hull is built from a list of measured and predicted phases of these elements, in the same method. Most of those were relaxed by a learned potential and then loosely by DFT, which in a few left the potential's cell as it was.", "In our tests the cohesive energies of 22 transition metals missed by 0.4 eV per atom on average, and a compound carries its elements' errors in proportion.", "The states at the Fermi level are averaged over about 0.1 eV.", "A label such as Au1 counts that element's sites, in the structure's order.", "The formation energy is relative to fcc Sr (ferromagnetic in r²SCAN, unlike the real metal; the moments lower that metal by about 8 meV per Sr atom), fcc Ca and fcc Au.", "Our list of phases has no other structure of this formula, so none was compared."], "values": {"formation_energy_eV_per_atom": -0.82, "energy_above_hull_meV_per_atom": 18, "cohesive_energy_eV_per_atom": 3.5, "band_gap_eV": 0.0, "states_at_fermi_level_per_eV_per_atom": 0.63, "unenhanced_sommerfeld_coefficient_mJ_per_K2_per_mol_of_atoms": 1.49, "density_g_per_cm3": 7.91, "volume_Å3_per_atom": 27.38, "magnetic_order": "none", "formation_energy_with_spin_orbit_eV_per_atom": -0.82, "band_gap_with_spin_orbit_eV": 0.0, "states_at_fermi_level_with_spin_orbit_per_eV_per_atom": 0.67, "dimensions_of_bonding": 3, "is_polar": true, "nearest_neighbours_Å": {"Au–Au": 2.92, "Sr–Au": 3.16, "Ca–Au": 3.18}, "neighbours": {"Sr": "7 Au (1 at 3.16, 4 at 3.21 and 2 at 3.25 Å) and 6 Ca (2 at 3.92 and 4 at 4.01 Å)", "Ca": "7 Au (2 at 3.18, 4 at 3.19 and 1 at 3.25 Å) and 6 Sr (2 at 3.92 and 4 at 4.01 Å)", "Au1": "2 Au at 2.92 Å, 3 Sr (1 at 3.16 and 2 at 3.25 Å) and 4 Ca at 3.19 Å", "Au2": "2 Au at 2.92 Å, 3 Ca (2 at 3.18 and 1 at 3.25 Å) and 4 Sr at 3.21 Å"}, "lowest_mixture_of_other_formulas": [{"formula": "SrAu", "space_group": "P2_1/m", "share_of_atoms": 0.5, "formation_energy_eV_per_atom": -0.822, "structure_is_from": "the Materials Project"}, {"formula": "CaAu", "space_group": "P2_1/m", "share_of_atoms": 0.5, "formation_energy_eV_per_atom": -0.853, "structure_is_by_analogy": true}], "energy_above_that_mixture_meV_per_atom": 18}, "structure": {"cell": {"a": 4.658, "b": 4.155, "c": 11.317}, "sites": [["Sr", "2a", 0, 0, 0], ["Ca", "2b", 0.5, 0, 0.2782], ["Au", "2a", 0, 0, 0.721], ["Au", "2b", 0.5, 0, 0.5652]], "relaxed_in": "r²SCAN", "before_relaxation": {"source": "a calculated one from the Alexandria database", "space_group": "Amm2", "cell": {"a": 4.818, "b": 4.076, "c": 11.384}, "sites": [["Sr", "2a", 0, 0, 0], ["Ca", "2b", 0.5, 0, 0.2767], ["Au", "2a", 0, 0, 0.7216], ["Au", "2b", 0.5, 0, 0.5636]]}}, "notes_on_the_results": {"notes": ["The relaxed crystal is itself among the listed phases, one from Alexandria.", "No lower state came from starting with parallel spins."]}, "run_times": {"relaxation_and_ground_state": ["The learned potential PET-MAD, first guess at the structure, which DFT may not use (4 atoms): 16 s on 4 vCPUs (AMD EPYC).", "r²SCAN single point, 4 runs (4 atoms): from 7 s (320 k-points, light settings) to 15 s (320 k-points, spin-polarised, light settings) on 4 vCPUs (AMD EPYC), summing to 47 s.", "r²SCAN relaxation (4 atoms, 420 k-points, 5 steps): 18 s on 4 vCPUs (AMD EPYC).", "r²SCAN relaxation (4 atoms, 1,944 k-points, 6 steps): 26 s on 16 vCPUs (AMD EPYC).", "r²SCAN single point with band energies (4 atoms, 420 k-points, bands at 318 k-points): 20 s on 4 vCPUs (AMD EPYC).", "r²SCAN single point with density of states (4 atoms, 1,500 k-points): 31 s on 4 vCPUs (AMD EPYC).", "r²SCAN+SOC single point with density of states (4 atoms, 1,500 k-points): 33 s on 16 vCPUs (AMD EPYC).", "Together these used 25 vCPU-minutes."]}}